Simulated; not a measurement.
{"formula": "Nb2NiSe2S4", "space_group": "C2/m", "property": "band gap", "method": {"name": "HSE06, without phonons or spin–orbit coupling", "program": "dft", "known_error": "In our tests HSE06 closed several narrow gaps, of up to 0.3 eV, and an optical one of 0.75 eV. A zero can also be false where the real crystal has a lower symmetry."}, "notes": ["The calculation keeps the crystal's symmetry, so it could miss a gap that needs orbitals or charges to order, or atoms to pair."], "structure": {"cell": {"a": 12.154, "b": 3.301, "c": 9.996, "beta": 117.13}, "sites": [["Ni", "2a", 0, 0, 0], ["Nb", "4i", 0.3268, 0, 0.7221], ["Se", "4i", 0.3461, 0, 0.4598], ["S", "4i", 0.0048, 0, 0.2227], ["S", "4i", 0.2021, 0, 0.1134]], "relaxed_in": "r²SCAN+rVV10", "starting_structure": "a calculated one from the Open Quantum Materials Database"}, "values": {"band_gap_eV": 0.0}, "ground_state": {"method": "r²SCAN+rVV10", "program": "dft", "energy_above_hull_meV_per_atom": 35, "band_gap_eV": 0.0, "magnetic_order": "none"}, "run_times": {"this_property": ["HSE06 single point with band energies (9 atoms, 108 k-points, bands at 12 k-points): 25 s on 16 vCPUs (AMD EPYC).", "HSE06 single point (9 atoms, 108 k-points): 18 s on 16 vCPUs (AMD EPYC).", "Together these used 11 vCPU-minutes."]}}